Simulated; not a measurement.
{"film": "amorphous In–Ga–Zn oxide (In:Ga:Zn = 1:3:2)", "defect": "one added H", "method": "Plane-wave PAW DFT in VASP 6.6.1, with the potentials In_d, Ga_d_GW, Zn, O and H, at 450 eV, in a periodic amorphous cell of about 72 metal atoms, made self-consistent at the one k-point (¼, ¼, ¼). Each run begins with a rough one in PBEsol, which in a charged cell gives a BRMIX warning, as it starts from neutral atoms. Every run is a single point at a structure that r²SCAN relaxed in our DFT code, in a cell that a learned potential had quenched. A defect's structure is a minimum from a search about one site. It needn't be the lowest there, nor its charge the stable one. The cell has one defect for about 100 O, and a uniform background cancels any charge. Its O are matched to the perfect film's by the least movement, which also names any vacant site, and a distance from the defect is from the nearest of that site and its H. r²SCAN and LAK are meta-GGAs, and HSE06 is a screened hybrid. A shift is a core electron's binding energy, as XPS sees it, less its element's mean in the perfect cell. An initial-state shift has no hole, and is that of the depth of r²SCAN's 1s level, for the metals too. A shift with the hole comes from the cost in total energy of taking an electron from one atom's O 1s, In 3d, Ga 2p or Zn 2p shell and out of the cell, while the valence electrons relax, without spin, and the atoms and the other core electrons are held. That cost less the 1s level's depth is set against its mean over eight O, or two atoms of that metal, drawn at random from the perfect cell, and the difference is added to the initial-state shift. A defect's cell is aligned with the perfect one on the levels of the half of the atoms that lie furthest from the defect. The atoms described are any hydroxyl's O, the nearest metal to any H on metal and, where electrons are trapped, the nearby metal or pair of metals whose spheres gain most s electrons in r²SCAN. Beside an H, those must also match the metals that hold the electrons in our DFT code. If that leaves no O or no metal, the most changed one is added, which is that within 4 Å whose 1s level the defect moves most, up or down. In, Ga and Zn count as bonded to O within 2.65, 2.35 and 2.5 Å, and to H within 2.45, 2.2 and 2.25, and H to O within 1.3.", "film's_making": "The film is modelled by 8 cubic, periodic and stoichiometric cells of 168 atoms, with no surface and no hydrogen of their own. A learned potential cooled each from a melt, at 10 K/ps from 1,900 to 700 K, at no pressure. r²SCAN relaxed the cells to zero pressure, though a cube keeps a shear stress of about 1 GPa, and aged them: it put a vacancy (neutral, and +2) or a proton at each O, or a hydride beside each metal atom, relaxed, undid that and relaxed again, and kept any form that was over 0.04 eV lower with no O–O or metal–metal bond. A wider search can still find lower ones. A sputtered or ALD film isn't made so, and its structure may differ.", "known_errors": "An initial-state shift can have the wrong sign beside a defect: in our first 450 or so defects, r²SCAN's hole added 0.4 to 1.0 eV at a hydroxyl, and took 0.3 to 1.0 eV from a metal with trapped electrons, 0.2 ± 0.1 from a hydride's metal and 0.1 ± 0.2 from an O beside a vacancy. Beside a charged defect that was alone, with no free carriers, the shifts would be roughly 0.2 eV higher for each positive charge and lower for each negative one, which can be 100% of them, and that isn't added. The few drawn atoms leave the zero of the shifts with a hole unsure by about 0.04 eV, or 8% of a shift of 0.5 eV. In five defects' cells, a cutoff of 600 eV or four k-points moved r²SCAN's shifts by at most 0.01 eV, or 2% of their mean size. Between gases, such shifts were within about 5% of those of PySCF with all electrons, though each metal had only two or three gases. No larger cell was tried, and no second code has repeated a film.", "lab_check": "Against hydroxyls' measured O 1s shifts in eight crystalline hydroxides and oxyhydroxides, r²SCAN's were 14% (0.16 eV) off on average, mostly too small, which passes our bar of 25%. LAK's and HSE06's were 12% off. In amorphous InGaZnO₄, ZnGa₂O₄ and ZnAl₂O₄, seven separations of O 1s from a metal's line, less the same in that metal's own oxide, were 92% (0.23 eV) off in r²SCAN, which misses that bar, though the sources themselves scatter by 0.1 to 0.3 eV. The shifts of metal–metal bonds in GaSe and InSe had the right sign and were 33% too small, but are too few for a test. No shift at a vacancy or a hydride was checked.", "series": "XPS shifts: added H atoms in amorphous In–Ga–Zn oxide (In:Ga:Zn = 1:3:2)", "cell": {"name": "cell 1, site 145", "atoms_with_no_defect": "In12 Ga36 Zn24 O96", "side_Å": 12.82, "film's_density_g/cm³": 5.48}, "charge": "+1", "hydrogen_is": "a hydroxyl", "atoms_within_4_Å_of_the_defect_or_described_below,_by_their_numbers_in_this_cell,_xyz_in_Å": "H 168: 0.00 0.00 0.00; O 150: 0.86 0.38 -0.29; O 86: -1.43 -1.04 0.69; Zn 61: 2.20 0.31 1.16; In 7: 1.46 -0.16 -2.23; O 105: -2.24 1.11 -1.07; Zn 56: -0.57 -1.49 2.30; O 130: 1.20 -0.56 2.64; Ga 43: -1.78 -2.34 -0.53; Zn 58: -2.96 0.32 0.55; O 126: 0.68 -3.04 0.56; O 79: -0.47 0.20 -3.13; Ga 12: -1.34 2.72 -0.97; Ga 19: -2.20 -0.06 -2.52; O 142: 0.18 3.36 -0.12; O 145: -0.60 -2.79 -1.92; In 6: 2.02 2.73 -0.76; O 111: 2.24 -2.02 -1.90; Ga 39: 1.03 -3.20 -1.23; O 75: 1.51 1.98 -2.66; O 76: 3.33 -1.29 0.90; O 123: 2.89 2.08 1.01; O 134: -2.94 -1.59 -1.77; O 106: -2.95 1.31 2.19; In 3: 2.18 -2.59 2.04", "atoms": [{"line": "O 1s of atom 150", "is": "a hydroxyl's O", "neighbours_(and_how_many_O_each_metal_has)": "Zn at 1.97 Å (4 O), In at 2.11 Å (6 O); H at 0.984 Å", "from_the_defect_Å": 0.98, "in_the_perfect_film": "Zn at 1.89 Å (4 O), In at 2.03 Å (6 O), In at 2.18 Å (5 O)", "moved_from_there_Å": 0.38, "initial-state_shift_in_r²SCAN_eV": 0.5, "of_which_the_change_from_the_perfect_film_eV": 1.46, "shift_with_the_hole_eV": {"r²SCAN": 1.12, "LAK": 1.26, "HSE06": 1.13}}, {"line": "In 3d of atom 6", "is": "the most changed metal within 4 Å", "neighbours": "O at 2.05, 2.06, 2.08 and 2.11 Å; nearest metal Zn at 3.10 Å", "from_the_defect_Å": 3.49, "in_the_perfect_film": "O at 2.08, 2.10, 2.12, 2.17 and 2.18 Å; nearest metal Zn at 2.94 Å", "moved_from_there_Å": 0.13, "initial-state_shift_in_r²SCAN_eV": 0.03, "of_which_the_change_from_the_perfect_film_eV": 0.6, "shift_with_the_hole_eV": {"r²SCAN": 0.04, "LAK": 0.07, "HSE06": 0.04}}], "other_atoms_within_4_Å": {"columns": "the atom (and its neighbours), its distance from the defect in Å, its initial-state shift in r²SCAN, and the change in that from the perfect film, in eV", "rows": ["O 86 (GaZn2) 1.89 -0.11 0.31", "Zn 61 (4 O) 2.50 0.21 0.38", "In 7 (6 O) 2.68 -0.20 0.40", "O 105 (Ga2Zn) 2.72 0.01 0.10", "Zn 56 (4 O) 2.79 0.28 0.10", "O 130 (InGaZn2) 2.96 0.54 -0.05", "Ga 43 (4 O) 2.99 -0.03 0.07", "Zn 58 (4 O) 3.03 -0.55 0.14", "O 126 (In2Ga) 3.17 0.15 -0.05", "O 79 (InGa2) 3.17 0.07 0.15", "Ga 12 (4 O) 3.18 -0.10 0.03", "Ga 19 (4 O) 3.34 -0.04 0.05", "O 142 (In2Ga) 3.37 -0.18 0.26", "O 145 (Ga2Zn) 3.44 0.15 -0.01", "O 111 (InGaZn) 3.56 0.06 0.12", "Ga 39 (4 O) 3.58 -0.20 0.01", "O 75 (In3Ga) 3.64 0.15 0.43", "O 76 (InGaZn2) 3.68 0.36 0.09", "O 123 (InZn3) 3.70 0.19 0.45", "O 134 (Ga3) 3.78 0.02 0.04", "O 106 (InZn2) 3.90 -0.30 0.07", "In 3 (5 O) 3.95 0.42 0.01"]}, "initial-state_shifts_in_r²SCAN_of_the_cell's_95_O_other_than_a_hydroxyl's": {"mean_change_from_the_perfect_film_of_the_13_within_4_Å_eV": 0.15, "greatest_eV": {"here": 0.81, "at_the_same_sites_in_the_perfect_film": 0.8}, "number_over_+0.8_eV": {"here": 1, "at_the_same_sites_in_the_perfect_film": 0}}, "rough_addition_to_the_shifts_beside_the_defect_if_it_were_alone,_with_no_background_or_free_carriers,_as_a_point_charge_in_the_film's_calculated_static_permittivity_eV": 0.23, "mean_seconds_for_one_hole_on_16_vCPUs,_with_the_last_two_starting_from_r²SCAN's_orbitals": {"the start in PBEsol": 262, "r²SCAN": 421, "LAK": 406, "HSE06": 2646}, "run_times": ["r²SCAN ground state, with core levels and field gradients, in VASP, 2 runs (168 to 169 atoms): 527 to 764 s each on 16 vCPUs (AMD EPYC).", "single points with a core hole in r²SCAN, then LAK, then HSE06, in VASP, 2 runs (169 atoms): 3,682 to 3,793 s each on 16 vCPUs (Intel Xeon).", "LAK ground state, with core levels and field gradients, in VASP (169 atoms): 1,201 s on 16 vCPUs (AMD EPYC).", "HSE06 ground state, with core levels and field gradients, in VASP (169 atoms): 6,454 s on 16 vCPUs (AMD EPYC)."]}